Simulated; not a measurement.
{"formula": "Fe3B7O13F", "space_group": "R3c", "property": "relaxed structure and formation energy", "method": {"name": "r²SCAN+U (U = 2.5 eV on Fe)", "program": "dft", "known_error": "On oxides and halides with a U in our tests, it missed measured formation enthalpies by 0.03 eV per atom and volumes by 1% on average. Its competing phases and elements may have used any of our builds. Put on one zero, their energies agreed within 0.13 meV per atom in nine of ten, but about one magnetic run in fifty ended in another state."}, "notes": ["The hull is built from a list of measured and predicted phases of these elements, in the same method. Most of those were relaxed by a learned potential and then loosely by DFT, which in a few left the potential's cell as it was.", "The energies of the metals with a U, and of O₂, F₂ and Cl₂, each have a shift that is fitted to measured formation enthalpies.", "In our tests on fluorides of Cr and Co, the method favoured the metal's higher valence by about 0.2 eV per metal atom, which bears on the energy above the hull.", "A label such as B1 counts that element's sites, in the structure's order.", "Our list of phases has no other structure of this formula, so none was compared.", "In our tests on oxides, the gap in r²SCAN with a U missed measured ones by 0.5 eV on average, and was about as often too wide as too narrow.", "r²SCAN+U can choose the wrong magnetic order, or give one to a crystal that really has none."], "caution": "Some of these results are doubtful; see the notes after them.", "structure": {"cell": {"a": 8.563, "c": 21.191}, "sites": [["Fe", "18b", 0.0542, 0.5246, 0], ["B", "6a", 0, 0, 0.1123], ["B", "18b", 0.005, 0.4989, 0.2594], ["B", "18b", 0.0995, 0.204, 0.4808], ["O", "6a", 0, 0, 0.497], ["O", "18b", 0.0256, 0.2272, 0.9229], ["O", "18b", 0.0258, 0.4439, 0.6976], ["O", "18b", 0.0722, 0.3745, 0.1389], ["O", "18b", 0.1609, 0.0027, 0.6149], ["F", "6a", 0, 0, 0.3103]], "relaxed_in": "r²SCAN+U (U = 2.5 eV on Fe)", "before_relaxation": {"source": "a guess, made by putting other elements into another crystal's structure, and relaxing or resizing it with learned potentials", "space_group": "R3c", "cell": {"a": 8.585, "c": 21.209}, "sites": [["Fe", "18b", 0.0507, 0.5234, 0], ["B", "6a", 0, 0, 0.1118], ["B", "18b", 0.0062, 0.4995, 0.2575], ["B", "18b", 0.0994, 0.2038, 0.4788], ["O", "6a", 0, 0, 0.495], ["O", "18b", 0.0244, 0.2273, 0.9211], ["O", "18b", 0.0287, 0.4454, 0.696], ["O", "18b", 0.0699, 0.374, 0.1361], ["O", "18b", 0.1612, 0.0034, 0.6139], ["F", "6a", 0, 0, 0.318]]}}, "values": {"formation_energy_eV_per_atom": -2.455, "energy_above_hull_meV_per_atom": 0, "band_gap_eV": 3.35, "gap_is_direct": true, "least_direct_gap_eV": 3.35, "density_g_per_cm3": 3.48, "volume_Å3_per_atom": 9.35, "magnetic_order": "antiferromagnetic", "kind_of_order_is_decided_in_this_method": false, "net_moment_μB_per_formula_unit": 0.0, "dimensions_of_bonding": 3, "is_polar": true, "nearest_neighbours_Å": {"B–O": 1.37, "Fe–O": 2.09, "Fe–F": 2.13}, "neighbours": {"Fe": "4 O (1 at 2.09, 2 at 2.11 and 1 at 2.12 Å) and 1 F at 2.13 Å", "B1": "3 O at 1.37 Å", "B2 and B3": "4 O at 1.44 to 1.55 Å", "O1": "3 B at 1.55 Å", "O2, O3, O4 and O5": "2 B at 1.37 to 1.50 Å (116 to 122° apart) and 1 Fe at 2.09 to 2.12 Å", "F": "3 Fe at 2.13 Å"}, "shortest_distances_of_other_pairs_Å": {"Fe–Fe": 3.59}, "lowest_mixture_of_other_formulas": [{"formula": "Fe4B6O13", "space_group": "I-42m", "share_of_atoms": 0.599, "formation_energy_eV_per_atom": -2.291, "structure_is_by_analogy": true}, {"formula": "B2O3", "space_group": "P3_121", "share_of_atoms": 0.339, "formation_energy_eV_per_atom": -2.632, "structure_is_from": "the Materials Project"}, {"formula": "FeF2", "space_group": "P4_2/mnm", "share_of_atoms": 0.062, "formation_energy_eV_per_atom": -2.537, "structure_is_from": "the Materials Project"}], "energy_above_that_mixture_meV_per_atom": -33}, "notes_on_the_results": {"notes": ["DFT reaches this structure both by itself and after a learned potential has taken the relaxation's first steps. No distortion of lower symmetry was looked for, except any that an order of spins or orbitals brings, so the crystal may be unstable against one.", "Through its 4 O and 1 F, Fe shares corners with 2 Fe (Fe–F–Fe 115°) and 8 B. Through its 3 O, B1 shares corners with 3 Fe and 3 B (B–O–B 119°). Through its 4 O, B2 shares corners with 4 Fe and 4 B (B–O–B 116 to 122°). Through its 4 O, B3 shares corners with 3 Fe and 5 B (B–O–B 115 to 122°).", "The formation energy is relative to Fe's fitted energy, α-rhombohedral B, O₂'s fitted energy and F₂'s fitted energy.", "The relaxed crystal is itself among the listed phases, one built by analogy with a form of Fe₃B₇O₁₃Cl.", "The magnetic order is undecided, since the lowest states are too close to rank with confidence.", "Occupations of the d shells' natural orbitals, out of 1 for each spin, with U = 2.5 eV on Fe: Fe, majority 1.00 × 4, 0.99 and minority 0.99, 0.11, 0.05, 0.04, 0.02.", "The electrons with a U may settle in several states, and this is the lowest that a search found in this cell.", "The band gap is direct, at Γ."]}, "run_times": {"relaxation_and_ground_state": ["The learned potential PET-OMat, first guess at the structure, which DFT may not use (48 atoms): 13 s on 4 vCPUs (AMD EPYC).", "r²SCAN+U single point, 26 runs (spin-polarised): from 17 s (48 atoms, 3×3×3 k-mesh, light settings) to 3.1 min (96 atoms, 54 k-points) on 16 vCPUs (AMD EPYC), summing to 21 min.", "r²SCAN+U single point (48 atoms, 3×3×3 k-mesh, light settings): 23 s on 4 vCPUs (AMD EPYC).", "r²SCAN+U search for the lowest filling of the orbitals, 2 runs (48 atoms, 9 k-points, spin-polarised, light settings): 10 to 11 min each on 4 vCPUs (AMD EPYC).", "r²SCAN+U search for the lowest filling of the orbitals (48 atoms, 9 k-points, spin-polarised, light settings): 32 s on 16 vCPUs (AMD EPYC).", "r²SCAN+U relaxation, 2 runs (48 atoms, spin-polarised, 6 steps): 23 s (16 k-points) and 36 s (3×3×3 k-mesh) on 16 vCPUs (AMD EPYC).", "r²SCAN+U single point with band energies, 2 runs (48 atoms, 108 k-points, spin-polarised): 2.6 min (bands at 7 k-points) and 4.8 min (bands at 119 k-points) on 16 vCPUs (AMD EPYC).", "Together these used 9.4 vCPU-hours."]}}